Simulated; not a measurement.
{"material": "amorphous Si₆₇Al₂₁Ge₁₂ oxide", "family": "silicate glasses and oxynitrides", "design": {"base": "Si", "second": "Al", "second_percent": 21, "third": "Ge", "third_percent": 12, "fourth": null, "fourth_percent": 0, "nitrogen": 0}, "nominal_atomic_percent": {"Al": 7.25, "Ge": 4.15, "O": 65.46, "Si": 23.14}, "method": "One cell of this glass, which learned potentials quenched from the melt and DFT then relaxed. One cell's values scatter about the glass's. Springs kept the hot anions from pairing. So fast a quench leaves more disorder than a real glass has, and the composition may really crystallise or unmix. VASP then calculated the cells in r²SCAN+rVV10 at one k-point, without spin. A cell counts as relaxed if no force is over 0.15 eV/Å. A learned potential proposes how the ions follow a strain or a field, and directions in which it slides are pinned. That can leave one cell's modulus a fifth too high. The moduli are Voigt's averages, an upper bound. Neighbours are counted within 1.32 times the cation's usual distance to its three nearest anions, and their means are over the cations. The mean bond length averages each kind of bond's median. The formation energy is from the elements' crystals and molecules, whose runs had their own cutoff and k-meshes, with no correction. The electrons' responses are plain r²SCAN's. The spectrum is of independent electrons on a finer mesh, with the empty bands raised by HSE06's shift. Tauc's line is fitted where α is 30,000 to 100,000 per cm, and no gap is given where it ends well below the cells' lowest transitions. The index is at 633 nm, from ε∞ in a finite field, with that spectrum's dispersion.", "check_against_measurements": {"summary": "Against measurements on dense films and bulk glasses of oxides and oxynitrides, this method's mean error, and its root-mean-square error in a change, were: density 1% low and 5% (45 cases); Young's modulus 18% low and 21% (29 cases); index 1% high and 3% (34 cases); dielectric constant κ 3% low and 37% (76 cases); Tauc gap 13% low and 23% (31 cases, and 1 with no value). Over amorphous materials of all sorts, they were 1% high and 2% for 50 bond lengths, and 1% high and 13% for 53 coordination numbers. No formation energy or thermal conductivity was compared.", "properties": {"density": {"bar": "met", "least_change_taken_as_resolved": "12%"}, "Young's modulus": {"bar": "missed, with an error in a change of 21% (23% among films), against a bar of 11% and 64% for predicting no change", "least_change_taken_as_resolved": "26%"}, "refractive index": {"bar": "missed, with an error in a change of 4.1% among films, against a bar of 3.5% and 19% for predicting no change", "least_change_taken_as_resolved": "7%"}, "dielectric constant κ": {"bar": "missed, with an error in a change of 37% (45% among films), against a bar of 15% and 90% for predicting no change", "least_change_taken_as_resolved": "57%"}, "Tauc gap": {"bar": "missed, with an error in a change of 23%, against a bar of 9% and 39% for predicting no change", "least_change_taken_as_resolved": "26%"}, "mean bond length": {"bar": "missed, with an error in a change of 2.7% among films, against a bar of 2% and 22% for predicting no change", "least_change_taken_as_resolved": "4%"}, "mean coordination number": {"bar": "missed, with an error in a change of 13% (15% among films), against a bar of 10% and 69% for predicting no change", "least_change_taken_as_resolved": "17%"}}}, "atoms_in_the_cell": {"Al": 6, "Ge": 4, "O": 63, "Si": 23}, "density_g_per_cm3": 2.432, "youngs_modulus_gpa": 69.285, "mean_coordination": 4.0, "mean_bond_length_angstrom": 1.662, "formation_energy_ev_per_atom": -2.822, "static_dielectric_constant": 4.192, "refractive_index": 1.492, "tauc_gap_ev": 6.328, "bulk_modulus_gpa": 38.485, "shear_modulus_gpa": 28.87, "electronic_dielectric_constant": 2.201, "hse06_gap_between_levels_at_gamma_ev": 6.108, "failures": [], "structure_from_the_learned_potential": {"cubic_cell_side_angstrom": 11.312, "positions_angstrom": {"Al": [[6.903, 5.841, 1.489], [11.239, 8.8, 9.86], [7.615, 1.634, 8.18], [7.99, 9.729, 8.639], [0.247, 2.754, 4.239], [8.854, 2.977, 3.742]], "Ge": [[2.447, 9.056, 0.851], [10.823, 9.516, 7.289], [2.19, 4.858, 0.551], [2.252, 2.191, 6.453]], "O": [[7.892, 2.405, 2.438], [4.071, 1.476, 1.948], [5.981, 10.616, 4.839], [1.073, 9.092, 11.14], [1.123, 4.996, 1.955], [10.575, 10.929, 6.26], [9.84, 0.065, 2.195], [3.458, 2.029, 10.633], [5.097, 10.281, 2.426], [2.812, 10.709, 1.278], [0.825, 9.159, 8.354], [9.88, 5.91, 5.097], [10.446, 3.881, 3.259], [7.595, 6.184, 3.004], [8.84, 4.842, 7.218], [0.623, 0.777, 0.817], [7.836, 6.998, 0.309], [3.249, 0.042, 3.894], [8.237, 0.373, 5.221], [7.473, 3.22, 8.795], [3.951, 10.682, 6.366], [2.193, 2.43, 8.198], [0.115, 7.79, 3.951], [7.645, 10.153, 2.883], [1.973, 9.37, 4.963], [7.336, 6.386, 5.586], [10.48, 8.109, 6.363], [8.346, 1.926, 11.214], [8.791, 8.142, 4.327], [9.718, 9.446, 8.702], [5.475, 6.75, 10.295], [1.713, 0.567, 5.984], [10.433, 3.759, 0.707], [7.784, 0.184, 9.296], [10.202, 0.048, 10.391], [7.211, 8.539, 9.544], [10.048, 2.008, 4.879], [11.24, 2.31, 10.0], [9.82, 4.434, 9.552], [8.095, 10.612, 0.394], [2.976, 6.285, 0.002], [1.093, 4.559, 10.515], [7.487, 4.388, 0.774], [5.256, 6.364, 1.474], [2.198, 8.247, 2.426], [10.054, 6.174, 1.622], [3.526, 3.851, 1.055], [6.177, 8.229, 3.892], [4.112, 0.664, 8.601], [1.352, 3.272, 5.476], [10.22, 7.58, 10.61], [5.853, 2.45, 0.486], [7.503, 9.838, 6.992], [0.611, 10.21, 2.893], [4.007, 8.522, 0.268], [0.701, 1.503, 3.189], [8.069, 3.924, 4.906], [9.466, 8.735, 1.568], [9.114, 1.535, 7.35], [4.022, 2.03, 6.278], [7.651, 5.866, 9.236], [6.257, 0.801, 7.017], [1.599, 0.397, 9.728]], "Si": [[8.417, 4.542, 8.733], [8.5, 5.234, 5.709], [2.71, 10.782, 5.292], [4.559, 0.707, 7.054], [7.04, 7.068, 10.082], [8.635, 0.434, 10.712], [4.445, 6.957, 0.231], [4.248, 2.45, 0.681], [1.232, 8.885, 3.562], [2.824, 1.386, 9.304], [9.47, 7.375, 0.683], [10.955, 3.807, 10.483], [7.392, 2.806, 0.947], [0.147, 0.317, 2.291], [3.814, 11.273, 2.39], [10.822, 4.771, 1.898], [10.16, 7.499, 4.914], [8.802, 10.194, 1.802], [7.426, 7.232, 4.19], [6.206, 9.783, 3.464], [0.293, 0.863, 10.578], [7.035, 10.948, 5.974], [9.582, 0.872, 5.984]]}}, "structure_relaxed_by_dft": {"cubic_cell_side_angstrom": 11.287, "positions_angstrom": {"Al": [[6.886, 5.838, 1.487], [11.204, 8.783, 9.832], [7.605, 1.624, 8.16], [7.985, 9.708, 8.604], [0.261, 2.768, 4.231], [8.842, 2.949, 3.737]], "Ge": [[2.429, 9.056, 0.843], [10.828, 9.484, 7.263], [2.192, 4.845, 0.554], [2.261, 2.206, 6.451]], "O": [[7.882, 2.388, 2.427], [4.071, 1.487, 1.97], [5.964, 10.617, 4.818], [1.032, 9.099, 11.136], [1.124, 4.979, 1.958], [10.559, 10.885, 6.219], [9.812, 0.068, 2.199], [3.437, 2.016, 10.633], [5.064, 10.246, 2.416], [2.79, 10.711, 1.269], [0.847, 9.136, 8.346], [9.848, 5.886, 5.069], [10.417, 3.87, 3.255], [7.583, 6.186, 2.994], [8.83, 4.824, 7.199], [0.612, 0.791, 0.813], [7.816, 6.987, 0.308], [3.228, 0.041, 3.895], [8.227, 0.392, 5.192], [7.452, 3.209, 8.775], [3.949, 10.653, 6.36], [2.192, 2.434, 8.198], [0.098, 7.772, 3.926], [7.617, 10.112, 2.875], [1.948, 9.349, 4.97], [7.305, 6.353, 5.578], [10.467, 8.066, 6.359], [8.338, 1.924, 11.176], [8.756, 8.134, 4.343], [9.71, 9.422, 8.672], [5.459, 6.742, 10.27], [1.711, 0.575, 5.996], [10.416, 3.735, 0.709], [7.772, 0.174, 9.265], [10.177, 0.021, 10.372], [7.212, 8.524, 9.518], [10.048, 2.009, 4.871], [11.195, 2.286, 9.96], [9.798, 4.43, 9.539], [8.062, 10.589, 0.394], [2.957, 6.286, 0.008], [1.101, 4.524, 10.494], [7.464, 4.384, 0.77], [5.244, 6.378, 1.475], [2.202, 8.243, 2.422], [10.029, 6.156, 1.617], [3.539, 3.857, 1.058], [6.141, 8.211, 3.908], [4.117, 0.67, 8.59], [1.368, 3.286, 5.46], [10.2, 7.548, 10.573], [5.848, 2.431, 0.475], [7.5, 9.82, 6.957], [0.608, 10.195, 2.89], [3.986, 8.526, 0.244], [0.709, 1.514, 3.183], [8.042, 3.888, 4.898], [9.452, 8.717, 1.559], [9.107, 1.517, 7.336], [4.031, 2.036, 6.264], [7.631, 5.853, 9.212], [6.257, 0.803, 7.002], [1.6, 0.377, 9.702]], "Si": [[8.4, 4.53, 8.713], [8.475, 5.203, 5.691], [2.696, 10.757, 5.296], [4.559, 0.708, 7.04], [7.025, 7.055, 10.056], [8.615, 0.426, 10.685], [4.427, 6.961, 0.228], [4.245, 2.444, 0.689], [1.225, 8.866, 3.559], [2.822, 1.379, 9.294], [9.452, 7.357, 0.675], [10.932, 3.783, 10.456], [7.381, 2.796, 0.938], [0.145, 0.327, 2.288], [3.793, 11.258, 2.39], [10.797, 4.756, 1.898], [10.134, 7.476, 4.904], [8.778, 10.17, 1.799], [7.395, 7.218, 4.193], [6.174, 9.76, 3.456], [0.292, 0.844, 10.545], [7.027, 10.937, 5.946], [9.58, 0.867, 5.963]]}}, "run_times": ["melt and quench on the learned potential PET-MAD-S 1.6 (with VASP's single points, to correct its pressure), 6 runs (96 to 104 atoms): 6,699 to 13,053 s each on 4 vCPUs (AMD EPYC).", "r²SCAN+rVV10 relaxation in VASP, 5 runs (96 to 104 atoms): 429 to 1,293 s each on 16 vCPUs (AMD EPYC, Intel Xeon).", "r²SCAN response to a field in VASP, 4 runs (96 to 101 atoms): 1,218 to 3,727 s each on 16 vCPUs (AMD EPYC).", "r²SCAN+rVV10 force constants in VASP, 4 runs (96 to 101 atoms): 1,364 to 2,256 s each on 16 vCPUs (AMD EPYC, Intel Xeon).", "r²SCAN+rVV10 elastic constants in VASP, 5 runs (96 to 104 atoms): 1,347 to 4,016 s each on 16 vCPUs (AMD EPYC).", "HSE06 levels in VASP, 4 runs (96 to 101 atoms): 163 to 214 s each on 16 vCPUs (AMD EPYC, Intel Xeon).", "r²SCAN optical spectrum in VASP, 4 runs (96 to 101 atoms): 475 to 686 s each on 16 vCPUs (AMD EPYC).", "r²SCAN response to a field in VASP (again, by damped steps, as the Born charges had missed their sum rule), 2 runs (96 to 101 atoms): 1,460 to 2,218 s each on 16 vCPUs (AMD EPYC, Intel Xeon).", "r²SCAN+rVV10 relaxation in VASP, with no result as it passed its time limit: 39,604 s on 16 vCPUs (AMD EPYC)."]}